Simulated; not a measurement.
{"formula": "C14H6AgN7O3", "space_group": "Cm", "property": "Seebeck coefficient against doping and temperature", "of": {"carriers": "holes"}, "method": {"name": "Boltzmann equation at a constant relaxation time, on HSE06's bands with spin–orbit coupling, as our own script fitted them to its levels and r²SCAN's", "program": "The DFT code and BoltzTraP2 26.3.1", "known_error": "In our only tests with gaps over 1 eV in r²SCAN, on three oxides and TiCoSb, whose gaps reach 2.2 eV, it fell short of all 14 measured coefficients, typically by a third. Our checks add no k-points between the lines that a note describes, so a value can occasionally be off by several times what they show, above all where many bands cross near an edge, as in a supercell."}, "notes": ["Each mass is that of one parabolic band with as many holes and the same conductivity or Seebeck coefficient.", "While one sign of carrier conducts, the coefficient depends on how the relaxation time changes with energy, and not on its length. The second set of values has scattering in proportion to the density of states, which in doped crystals missed measurements by more, nearly always falling short, and sometimes had the wrong sign.", "The highest power factor is sought among the dopings of 10¹⁷ to 10²¹ per cm³ that give the coefficient the carriers' own sign, and leave the Fermi level within 0.5 eV of the gap.", "Doping only moves the Fermi level in the static crystal's bands, which is crude at 10²¹ per cm³. Phonon drag and polarons are left out, and whether the crystal can be so doped or so heated isn't calculated.", "The remaining notes are on the crystal's structure and ground state.", "r²SCAN+rVV10 puts Cu's and Ag's filled d levels too high, so such a compound's gap is typically 0.6 to 1.1 eV too narrow, and can close."], "caution": "Some of these results are doubtful; see the notes after them.", "structure": {"cell": {"a": 7.266, "b": 24.226, "c": 5.238, "beta": 127.97}, "sites": [["Ag", "2a", 0.0185, 0, -0.0064], ["C", "4b", 0.0738, 0.1332, 0.6263], ["C", "4b", 0.1106, 0.0889, 0.4927], ["C", "4b", 0.2311, 0.1426, 0.9651], ["C", "4b", 0.2347, 0.3433, 0.0882], ["C", "4b", 0.2828, 0.3892, 0.9803], ["C", "4b", 0.3379, 0.2865, 0.5468], ["C", "4b", 0.3812, 0.3319, 0.4183], ["O", "2a", 0.3621, 0, 0.0304], ["O", "2a", 0.5057, 0, 0.5379], ["O", "2a", 0.7374, 0, 0.4057], ["N", "2a", 0.5358, 0, 0.3277], ["N", "4b", 0.3043, 0.2507, 0.659], ["N", "4b", 0.3605, 0.1495, 0.2419], ["N", "4b", 0.4667, 0.4221, 0.1768], ["H", "4b", 0.0866, 0.3172, 0.919], ["H", "4b", 0.1692, 0.3998, 0.7254], ["H", "4b", 0.2589, 0.0616, 0.6458]], "relaxed_in": "r²SCAN+rVV10", "starting_structure": "a measured one from the Crystallography Open Database"}, "values": {"net_doping_per_cm3": [1e+18, 1e+19, 1e+20, 1e+21], "seebeck_coefficient_microvolt_per_K": {"300 K": [686, 488, 288, 72], "600 K": [711, 512, 312, 96], "900 K": [724, 525, 325, 113]}, "seebeck_coefficient_with_scattering_by_density_of_states_microvolt_per_K": {"300 K": [725, 526, 326, 100], "600 K": [734, 536, 335, 108], "900 K": [735, 536, 336, 116]}, "seebeck_coefficient_by_axis_microvolt_per_K": {"best conducting": {"300 K": [687, 488, 288, 72], "600 K": [711, 512, 312, 95], "900 K": [723, 525, 325, 113]}, "second": {"300 K": [null, null, null, null], "600 K": [null, null, null, null], "900 K": [null, null, null, null]}, "third": {"300 K": [null, null, null, null], "600 K": [null, null, null, null], "900 K": [null, null, null, null]}}, "conductivity_over_relaxation_time_1e18_per_ohm_m_s": {"300 K": [0.011, 0.11, 1.1, 11], "600 K": [0.01, 0.1, 1.0, 9.3], "900 K": [0.0088, 0.087, 0.87, 7.5]}, "conductivity_over_relaxation_time_by_axis_1e18_per_ohm_m_s": {"best conducting": {"300 K": [0.033, 0.33, 3.3, 32], "600 K": [0.031, 0.31, 3.0, 28], "900 K": [0.026, 0.26, 2.6, 22]}, "second": {"300 K": [null, null, null, null], "600 K": [null, null, null, null], "900 K": [null, null, null, null]}, "third": {"300 K": [null, null, null, null], "600 K": [null, null, null, null], "900 K": [null, null, null, null]}}, "fermi_level_below_the_valence_band_top_eV": {"300 K": [-0.16, -0.1, -0.04, 0.06], "600 K": [-0.35, -0.23, -0.11, 0.05], "900 K": [-0.55, -0.37, -0.19, 0.03]}, "conductivity_mass_in_electron_masses": {"300 K": [2.5, 2.5, 2.6, 2.6], "600 K": [2.7, 2.7, 2.8, 3.0], "900 K": [3.2, 3.2, 3.3, 3.8]}, "seebeck_mass_in_electron_masses": {"300 K": [4.5, 4.4, 4.3, 2.5], "600 K": [2.7, 2.7, 2.6, 1.7], "900 K": [2.0, 2.0, 1.9, 1.4]}, "highest_power_factor_over_relaxation_time_1e10_W_per_m_K2_s": {"300 K": 12, "600 K": 14, "900 K": 13}, "doping_at_that_power_factor_per_cm3": {"300 K": 3e+20, "600 K": 4e+20, "900 K": 4e+20}, "seebeck_coefficient_at_that_power_factor_microvolt_per_K": {"300 K": 187, "600 K": 194, "900 K": 198}, "gap_of_these_bands_eV": 2.79}, "ground_state": {"method": "r²SCAN+rVV10", "program": "dft", "energy_above_hull_meV_per_atom": 475, "magnetic_order": "none"}, "notes_on_the_results": {"notes": ["The bands are r²SCAN's, corrected by a fit to HSE06's own levels at 37 k-points. Near the edges the fit misses a point that is left out of it by about 2 meV, on average.", "The bands have a gap of 2.79 eV, against a gap of 1.56 eV in r²SCAN with spin–orbit coupling.", "The sums count the calculated bands' states within 1.2 eV of the band edges, with BoltzTraP2's limit on the Fermi function's argument (fd._FD_XMAX) set to 60. For the second set, our script finds the mean squared velocity at each energy in bins of 0.005 meV, on up to eight randomly shifted k-meshes.", "BoltzTraP2 interpolated the bands from 658 k-points that symmetry leaves distinct, and misses further points near the edges by about 1 meV. The crystal's lattice planes lie up to 12.1 Å apart, so each k-point near a band edge was put on a line of 16 across the zone, at right angles to those planes. As a check, the sums were repeated with lines of half as many, and with a Fourier series that is smoother from one line to the next, each time with other random shifts. That changes the given tables of Seebeck coefficients and conductivities by 5% or less, with a coefficient's size taken as at least 86 μV/K and at most 500. Any that it changes by over 5%, or doesn't give, is null, as is an axis's coefficient wherever its conductivity is. So is any mass or power factor that rests on one, or itself changes by over 10%, or whose best doping isn't settled. The values along an axis are null wherever it conducts under 2% as well as the best, since the fit's errors of a few meV can exceed the bands' own dispersion along it.", "The values without an axis are for grains of all orientations side by side. In so low a symmetry the axes are the conductivity's principal ones, which are found anew at each doping and temperature. It can conduct under 5% as well along the second and along the third as it does at best, so the coefficient there is of little use.", "The remaining notes are on the crystal's structure and ground state.", "Its volume ends 5% smaller than in the measured structure from which it began. The calculation leaves out thermal and zero-point expansion."]}, "run_times": {"this_property": ["r²SCAN single point (31 atoms, 30 k-points): 28 s on 4 vCPUs (AMD EPYC).", "r²SCAN single point (31 atoms, 112 k-points): 20 s on 16 vCPUs (AMD EPYC).", "r²SCAN single point with band energies, 3 runs (31 atoms, 30 k-points): from 11 s (bands at 17 k-points) to 21 s (bands at 93 k-points) on 16 vCPUs (AMD EPYC), summing to 52 s.", "r²SCAN+SOC single point with band energies, 4 runs (31 atoms, 30 k-points): from 26 s (bands at 7 k-points) to 84 s (bands at 83 k-points) on 16 vCPUs (AMD EPYC), summing to 3.5 min.", "Gaussian-process model of a hybrid's correction to the bands, 3 runs: 1 to 2 s each on 4 vCPUs (Intel Xeon), summing to 5 s.", "HSE06+SOC single point with band energies, 2 runs (31 atoms, 12 k-points, light settings): 4.0 min (bands at 12 k-points) and 5.0 min (bands at 18 k-points) on 16 vCPUs (AMD EPYC).", "r²SCAN+SOC single point with band energies, 5 runs (31 atoms, 30 k-points): from 91 s (bands at 101 k-points) to 4.7 min (bands at 100 k-points) on 16 vCPUs (Intel Xeon), summing to 16 min.", "BoltzTraP2, band interpolation and Boltzmann transport, 3 runs (31 atoms, 16 bands): from 34 s (366 irreducible k-points) to 54 s (658 irreducible k-points) on 4 vCPUs (Intel Xeon), summing to 2.3 min.", "Together these used 8.1 vCPU-hours."]}}